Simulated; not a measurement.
{"formula": "Pd(BF4)F", "space_group": "P4/n", "property": "electric field gradients and quadrupole couplings", "method": {"name": "r²SCAN", "program": "dft", "known_error": "In our tests on 74 crystals, none a known magnet or with a U, 83 quadrupole couplings lay typically 10% from the measured ones, but small ones can be far off, and in four salts with nearly degenerate d orbitals Fe's Mössbauer splittings were mostly 1.6 to 3 times too large."}, "notes": ["The gradients are for atoms at rest. Vzz is the tensor's principal value of largest size. A coupling is the size of eQVzz/h, for the isotope's tabulated quadrupole moment Q (Stone, IAEA, INDC(NDS)-0833, 2021). A site's number counts its element's sites in the structure's order.", "The gradients are those of the magnetic state, whose order, uneven filling of the orbitals or slight distortion can give a site a gradient or an asymmetry that the structure's symmetry forbids. Where it makes a site's atoms differ, the largest is given. An NQR line leaves out the hyperfine field of that order, which would split it.", "The remaining notes are on the crystal's structure and ground state.", "r²SCAN can choose the wrong magnetic order, or give one to a crystal that really has none."], "caution": "The crystal's structure or ground state is in some doubt; see the notes after the results.", "values": {"sites": {"Pd": {"Vzz_1e21_V_per_m2": null}, "B": {"Vzz_1e21_V_per_m2": 0.061, "asymmetry": 0.01, "Vzz_axis": "along c", "isotope": "11B", "quadrupole_coupling_size_MHz": 0.06, "highest_NQR_line_MHz": 0.03}, "F1": {"Vzz_1e21_V_per_m2": 19.7, "asymmetry": 0.0}, "F2": {"Vzz_1e21_V_per_m2": 15.8, "asymmetry": 0.28}}}, "structure": {"origin_choice": 2, "cell": {"a": 6.504, "c": 4.145}, "sites": [["Pd", "2c", 0.25, 0.25, 0.183], ["B", "2a", 0.25, 0.75, 0], ["F", "2c", 0.25, 0.25, 0.6833], ["F", "8g", 0.0876, 0.6827, 0.8041]], "relaxed_in": "r²SCAN", "starting_structure": "a calculated one, made by putting other elements into a structure from the Materials Project or the Crystallography Open Database and relaxing it with the learned potential PET-OMat"}, "ground_state": {"method": "r²SCAN", "program": "dft", "energy_above_hull_meV_per_atom": 0, "magnetic_order": "antiferromagnetic"}, "notes_on_the_results": {"notes": ["In 10²¹ V/m², Vzz comes out as −17.1 (asymmetry 0.00) at Pd. That isn't given as a value, since it's what is left of large parts that cancel, on which our codes have disagreed.", "By Löwdin's projections, B's p orbital along the axis of Vzz holds 0.50 electrons, and the two across it 0.51 each on average. These counts move charge from anions to cations, so they compare only between sites with like neighbours, and to about 0.03 electron. In our tests an imbalance of under 0.2 electron followed the gradient poorly.", "The remaining notes are on the crystal's structure and ground state.", "Without a U, the gap in r²SCAN of a compound with moments on an open d shell can be several times too narrow."]}, "run_times": {"this_property": ["r²SCAN single point with electric field gradients (28 atoms, 108 k-points, spin-polarised): 33 s on 16 vCPUs (AMD EPYC).", "r²SCAN single point (28 atoms, 108 k-points, spin-polarised): 30 s on 16 vCPUs (AMD EPYC).", "Together these used 17 vCPU-minutes."]}}